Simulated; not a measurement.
{"film": "amorphous In–Ga–Zn oxide (In:Ga:Zn = 2:1:3)", "defect": "none", "method": "Plane-wave PAW DFT in VASP 6.6.1, with the potentials In_d, Ga_d_GW, Zn, O and H, at 450 eV, in a periodic amorphous cell of about 72 metal atoms, made self-consistent at the one k-point (¼, ¼, ¼). Each run begins with a rough one in PBEsol, which in a charged cell gives a BRMIX warning, as it starts from neutral atoms. Every run is a single point at a structure that r²SCAN relaxed in our DFT code, in a cell that a learned potential had quenched. r²SCAN and LAK are meta-GGAs, and HSE06 is a screened hybrid. A shift is a core electron's binding energy, as XPS sees it, less its element's mean in the perfect cell. An initial-state shift has no hole, and is that of the depth of r²SCAN's 1s level, for the metals too. A shift with the hole comes from the cost in total energy of taking an electron from one atom's O 1s, In 3d, Ga 2p or Zn 2p shell and out of the cell, while the valence electrons relax, without spin, and the atoms and the other core electrons are held. That cost less the 1s level's depth is set against its mean over eight O, or two atoms of that metal, drawn at random from the perfect cell, and the difference is added to the initial-state shift. So a cell's drawn atoms of one element have the same mean shift in every method, and the methods' agreement on the metals is partly by construction. The crystals were relaxed in r²SCAN in VASP, and then run likewise. In, Ga and Zn count as bonded to O within 2.65, 2.35 and 2.5 Å, and to H within 2.45, 2.2 and 2.25, and H to O within 1.3.", "film's_making": "The film is modelled by 7 cubic, periodic and stoichiometric cells of 162 atoms, with no surface and no hydrogen of their own. A learned potential cooled each from a melt, at 10 K/ps from 1,900 to 700 K, at no pressure. 3 more of this film's cells were dropped for beginning to crystallise. r²SCAN relaxed the cells to zero pressure, though a cube keeps a shear stress of about 1 GPa, and aged them: it put a vacancy (neutral, and +2) or a proton at each O, or a hydride beside each metal atom, relaxed, undid that and relaxed again, and kept any form that was over 0.04 eV lower with no O–O or metal–metal bond. A wider search can still find lower ones. A sputtered or ALD film isn't made so, and its structure may differ.", "known_errors": "An initial-state shift can have the wrong sign beside a defect: in our first 450 or so defects, r²SCAN's hole added 0.4 to 1.0 eV at a hydroxyl, and took 0.3 to 1.0 eV from a metal with trapped electrons, 0.2 ± 0.1 from a hydride's metal and 0.1 ± 0.2 from an O beside a vacancy. Beside a charged defect that was alone, with no free carriers, the shifts would be roughly 0.2 eV higher for each positive charge and lower for each negative one, which can be 100% of them, and that isn't added. The few drawn atoms leave the zero of the shifts with a hole unsure by about 0.04 eV, or 8% of a shift of 0.5 eV. In five defects' cells, a cutoff of 600 eV or four k-points moved r²SCAN's shifts by at most 0.01 eV, or 2% of their mean size. Between gases, such shifts were within about 5% of those of PySCF with all electrons, though each metal had only two or three gases. No larger cell was tried, and no second code has repeated a film.", "lab_check": "Against hydroxyls' measured O 1s shifts in eight crystalline hydroxides and oxyhydroxides, r²SCAN's were 14% (0.16 eV) off on average, mostly too small, which passes our bar of 25%. LAK's and HSE06's were 12% off. In amorphous InGaZnO₄, ZnGa₂O₄ and ZnAl₂O₄, seven separations of O 1s from a metal's line, less the same in that metal's own oxide, were 92% (0.23 eV) off in r²SCAN, which misses that bar, though the sources themselves scatter by 0.1 to 0.3 eV. The shifts of metal–metal bonds in GaSe and InSe had the right sign and were 33% too small, but are too few for a test. No shift at a vacancy or a hydride was checked.", "series": "XPS shifts: perfect cells of amorphous In–Ga–Zn oxide (In:Ga:Zn = 2:1:3)", "cell": {"name": "cell 6", "atoms": "In24 Ga12 Zn36 O90", "side_Å": 12.56, "film's_density_g/cm³": 6.06}, "atoms": [{"line": "In 3d of atom 11", "neighbours": "O at 2.08, 2.19, 2.20, 2.28, 2.29 and 2.48 Å; nearest metal Zn at 3.05 Å", "initial-state_shift_in_r²SCAN_eV": 0.29, "shift_with_the_hole_eV": {"r²SCAN": 0.26, "LAK": 0.28, "HSE06": 0.26}}, {"line": "In 3d of atom 22", "neighbours": "O at 2.09, 2.10, 2.12, 2.20 and 2.25 Å; nearest metal Zn at 3.11 Å", "initial-state_shift_in_r²SCAN_eV": 0.22, "shift_with_the_hole_eV": {"r²SCAN": 0.24, "LAK": 0.23, "HSE06": 0.25}}, {"line": "Ga 2p of atom 25", "neighbours": "O at 1.81, 1.86, 1.89 and 1.89 Å; nearest metal Zn at 3.06 Å", "initial-state_shift_in_r²SCAN_eV": 0.33, "shift_with_the_hole_eV": {"r²SCAN": 0.33, "LAK": 0.34, "HSE06": 0.35}}, {"line": "Ga 2p of atom 34", "neighbours": "O at 1.85, 1.92, 1.96, 1.99 and 2.00 Å; nearest metal Zn at 2.85 Å", "initial-state_shift_in_r²SCAN_eV": -0.29, "shift_with_the_hole_eV": {"r²SCAN": -0.3, "LAK": -0.3, "HSE06": -0.32}}, {"line": "Zn 2p of atom 46", "neighbours": "O at 1.86, 2.00, 2.05 and 2.06 Å; nearest metal Zn at 2.92 Å", "initial-state_shift_in_r²SCAN_eV": 0.32, "shift_with_the_hole_eV": {"r²SCAN": 0.31, "LAK": 0.29, "HSE06": 0.33}}, {"line": "Zn 2p of atom 67", "neighbours": "O at 2.03, 2.05, 2.07, 2.09 and 2.19 Å; nearest metal In at 2.85 Å", "initial-state_shift_in_r²SCAN_eV": -0.04, "shift_with_the_hole_eV": {"r²SCAN": -0.03, "LAK": -0.01, "HSE06": -0.06}}, {"line": "O 1s of atom 86", "neighbours_(and_how_many_O_each_metal_has)": "Ga at 1.87 Å (5 O), Zn at 1.97 Å (4 O), In at 2.18 Å (6 O), In at 2.49 Å (6 O)", "initial-state_shift_in_r²SCAN_eV": -0.5, "shift_with_the_hole_eV": {"r²SCAN": -0.48, "LAK": -0.49, "HSE06": -0.49}}, {"line": "O 1s of atom 95", "neighbours_(and_how_many_O_each_metal_has)": "Ga at 1.84 Å (4 O), In at 2.01 Å (4 O), In at 2.31 Å (6 O)", "initial-state_shift_in_r²SCAN_eV": 0.07, "shift_with_the_hole_eV": {"r²SCAN": 0.12, "LAK": 0.15, "HSE06": 0.14}}, {"line": "O 1s of atom 104", "neighbours_(and_how_many_O_each_metal_has)": "Zn at 1.94 Å (4 O), Ga at 1.99 Å (5 O), Zn at 2.16 Å (5 O), In at 2.27 Å (6 O)", "initial-state_shift_in_r²SCAN_eV": -0.6, "shift_with_the_hole_eV": {"r²SCAN": -0.63, "LAK": -0.65, "HSE06": -0.66}}, {"line": "O 1s of atom 110", "neighbours_(and_how_many_O_each_metal_has)": "Zn at 2.00 Å (4 O), In at 2.05 Å (5 O), In at 2.13 Å (6 O), Zn at 2.18 Å (5 O)", "initial-state_shift_in_r²SCAN_eV": -0.3, "shift_with_the_hole_eV": {"r²SCAN": -0.29, "LAK": -0.31, "HSE06": -0.28}}, {"line": "O 1s of atom 113", "neighbours_(and_how_many_O_each_metal_has)": "Ga at 1.86 Å (4 O), Zn at 1.89 Å (4 O), In at 2.15 Å (6 O)", "initial-state_shift_in_r²SCAN_eV": 0.23, "shift_with_the_hole_eV": {"r²SCAN": 0.38, "LAK": 0.41, "HSE06": 0.38}}, {"line": "O 1s of atom 119", "neighbours_(and_how_many_O_each_metal_has)": "In at 2.05 Å (5 O), Zn at 2.16 Å (5 O), In at 2.28 Å (6 O), In at 2.29 Å (6 O)", "initial-state_shift_in_r²SCAN_eV": -0.33, "shift_with_the_hole_eV": {"r²SCAN": -0.57, "LAK": -0.59, "HSE06": -0.57}}, {"line": "O 1s of atom 131", "neighbours_(and_how_many_O_each_metal_has)": "Zn at 1.98 Å (4 O), Ga at 2.00 Å (5 O), Zn at 2.05 Å (4 O), In at 2.28 Å (6 O)", "initial-state_shift_in_r²SCAN_eV": 0.46, "shift_with_the_hole_eV": {"r²SCAN": 0.39, "LAK": 0.41, "HSE06": 0.39}}, {"line": "O 1s of atom 160", "neighbours_(and_how_many_O_each_metal_has)": "Ga at 1.86 Å (4 O), Zn at 1.98 Å (4 O), Zn at 2.06 Å (4 O), In at 2.25 Å (6 O)", "initial-state_shift_in_r²SCAN_eV": 0.47, "shift_with_the_hole_eV": {"r²SCAN": 0.57, "LAK": 0.57, "HSE06": 0.59}}], "initial-state_shifts_of_all_its_atoms_in_r²SCAN_eV": {"In": {"atoms": 24, "standard_deviation": 0.25, "least": -0.41, "most": 0.53, "mean_by_neighbours,_where_three_or_more_have_them": {"the 7 with 5 O": 0.15, "the 16 with 6 O": -0.1}}, "Ga": {"atoms": 12, "standard_deviation": 0.19, "least": -0.29, "most": 0.33, "mean_by_neighbours,_where_three_or_more_have_them": {"the 8 with 4 O": 0.11, "the 4 with 5 O": -0.21}}, "Zn": {"atoms": 36, "standard_deviation": 0.3, "least": -0.57, "most": 0.59, "mean_by_neighbours,_where_three_or_more_have_them": {"the 26 with 4 O": 0.07, "the 10 with 5 O": -0.19}}, "O": {"atoms": 90, "standard_deviation": 0.38, "least": -0.75, "most": 0.96, "mean_by_neighbours,_where_three_or_more_have_them": {"the 3 with Ga2Zn": 0.04, "the 3 with GaZn3": 0.34, "the 5 with In2Ga": -0.16, "the 3 with In2GaZn": 0.23, "the 14 with In2Zn2": 0.02, "the 8 with In3Zn": -0.14, "the 3 with InGa2": 0.01, "the 3 with InGa2Zn": 0.69, "the 4 with InGaZn": 0.06, "the 15 with InGaZn2": 0.14, "the 4 with InZn2": -0.36, "the 12 with InZn3": -0.21, "the 3 with Zn4": -0.18}}}, "mean_binding_energy_of_O_1s_less_a_metal_line's,_less_the_same_in_its_crystalline_oxide_eV": {"In 3d, against In₂O₃": {"r²SCAN": 0.1, "LAK": 0.07, "HSE06": 0.05}, "Ga 2p, against β-Ga₂O₃": {"r²SCAN": -0.5, "LAK": -0.52, "HSE06": -0.52}, "Zn 2p, against ZnO": {"r²SCAN": -0.45, "LAK": -0.48, "HSE06": -0.41}}, "mean_seconds_for_one_hole_on_16_vCPUs,_with_the_last_two_starting_from_r²SCAN's_orbitals": {"the start in PBEsol": 251, "r²SCAN": 405, "LAK": 479, "HSE06": 2493}, "run_times": ["r²SCAN ground state, with core levels and field gradients, in VASP (162 atoms): 612 s on 16 vCPUs (Intel Xeon).", "single points with a core hole in r²SCAN, then LAK, then HSE06, in VASP, 14 runs (162 atoms): 3,011 to 5,405 s each on 16 vCPUs (AMD EPYC, Intel Xeon).", "LAK ground state, with core levels and field gradients, in VASP (162 atoms): 703 s on 16 vCPUs (AMD EPYC).", "HSE06 ground state, with core levels and field gradients, in VASP (162 atoms): 3,844 s on 16 vCPUs (AMD EPYC)."]}